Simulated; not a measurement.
{"formula": "Yb2Co(SO4)2(TeO3)2", "space_group": "P-1", "property": "magnetic ground state among collinear orders", "method": {"name": "r²SCAN+U (U = 2.3 eV on Co)", "program": "dft", "known_error": "On oxides and halides with a U in our tests, it told rightly whether a magnet has a net moment or is an antiferromagnet in 158 of 184, missed measured ordered moments by 0.3 μB on average, and gave an order to 10 of 11 that really have none."}, "notes": ["The moments are spins alone, and a site's is that within a sphere whose radius is about 0.4 of its atom's shortest bond.", "The values with spin–orbit coupling rest on a further run, with no atom moved and the spins started along c. All the others leave it out.", "r²SCAN binds trivalent Yb too weakly, by about 0.6 eV for each Yb atom beyond its usual error, and divalent YbCl₂ by 0.4, in our tests against measurement. It also puts Yb's filled 4f levels too high, which narrows the gap of a compound of divalent Yb or closes it.", "Beside the open 4f shell of trivalent Ce, Eu or Yb, the gap in r²SCAN+U usually opens at the 4f levels, and was 4 to 8 times too narrow in our tests on five oxides."], "caution": "Some of these results are doubtful; see the notes after them.", "values": {"magnetic_order": "ferrimagnetic", "kind_of_order_is_decided_in_this_method": false, "net_moment_μB_per_formula_unit": 1.0, "magnetisation_T": 0.039, "site_moments_μB": {"Yb": -0.93, "Co": 2.6}, "with_spin_orbit": {"sizes_of_spin_moments_μB": {"Yb": 0.86, "Co": 2.6}, "net_spin_moment_μB_per_formula_unit": 1.17}, "without_it_on_the_same_k_points": {"sizes_of_spin_moments_μB": {"Yb": 0.93, "Co": 2.6}, "net_spin_moment_μB_per_formula_unit": 1.0}, "list_of_orders": [{"order": "spins opposed in none of the Co–Co pairs at 5.42 Å, none of the Yb–Yb pairs at 3.76 Å, all at 4.97 Å and all of the Co–Yb pairs at 3.32 Å", "energy_meV_per_magnetic_atom": -1.5}, {"order": "spins opposed in all of the Co–Co pairs at 5.42 Å, none of the Yb–Yb pairs at 3.76 Å, none at 4.97 Å and none of the Co–Yb pairs at 3.32 Å", "energy_meV_per_magnetic_atom": -1.5}, {"order": "the ground state's order (spins opposed in none of the Co–Co pairs at 5.42 Å, none of the Yb–Yb pairs at 3.76 Å, none at 4.97 Å and all of the Co–Yb pairs at 3.32 Å)", "energy_meV_per_magnetic_atom": -1.4}, {"order": "parallel spins", "energy_meV_per_magnetic_atom": 0}]}, "structure": {"cell": {"a": 5.424, "b": 8.085, "c": 8.021, "alpha": 112.78, "beta": 107.15, "gamma": 96.86}, "sites": [["Yb", "2i", 0.339, 0.2668, 0.4722], ["Co", "1a", 0, 0, 0], ["Te", "2i", 0.3661, 0.7319, 0.8468], ["S", "2i", 0.0839, 0.783, 0.2734], ["O", "2i", 0.0519, 0.8008, 0.7607], ["O", "2i", 0.0385, 0.2182, 0.918], ["O", "2i", 0.1258, 0.3135, 0.6877], ["O", "2i", 0.2073, 0.9747, 0.4296], ["O", "2i", 0.2954, 0.6827, 0.2697], ["O", "2i", 0.3635, 0.5709, 0.6023], ["O", "2i", 0.4014, 0.0826, 0.1656]], "relaxed_in": "r²SCAN+U (U = 2.3 eV on Co)", "starting_structure": "a calculated one from the Alexandria database"}, "ground_state": {"method": "r²SCAN+U", "program": "dft", "energy_above_hull_meV_per_atom": 0}, "notes_on_the_results": {"notes": ["By their coarse meshes of k-points, the list's energies can be several meV off.", "The magnetic order is undecided, since the lowest states are too close to rank with confidence. One of them has opposed spins and no net moment, and the values are for another. Spins are opposed in all of the Co–Yb pairs at 3.32 Å and in none of the Yb–Yb pairs at 3.76 Å.", "This is the lowest state found from 18 collinear starts. The list's distances and energies, per Yb or Co atom, are from rougher runs with fewer k-points, on the structure relaxed from parallel spins. With the full k-points, and relaxed only where that promised a gain, this state lies 1.2 meV per Yb or Co atom below parallel spins. Relaxing this order promised next to no gain, so its structure is the one to which the parallel start relaxed. The list leaves out further states, from −1.4 up.", "The electrons with a U may settle in several states, and this is the lowest that a search found in this cell."]}}